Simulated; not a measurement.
{"formula": "ZrN", "space_group": "Fm-3m", "property": "dilute substitutional solute", "of": {"solute": "S"}, "method": {"name": "r²SCAN supercell, relaxed in a fixed cell and corrected for its strain", "program": "dft", "known_error": "In pure non-magnetic metals, plain r²SCAN missed 22 measured heats of solution by 0.13 eV on average and up to 0.5, 32 changes of volume by 0.6 Å³ and up to 3.8, with transition metals' the worst, and 18 bindings with a vacancy by 0.07 eV and up to 0.2, and all three heats at saturation were 0.3 to 0.7 eV too high; no compound was checked."}, "notes": ["One atom of S took the place of one of N or Zr in a supercell of 54 atoms that repeats every 9.7 Å, and the atoms were relaxed in the fixed cell. Each of two unlike sites was calculated.", "No site between the atoms was calculated. Each relaxation kept its starting symmetry, so a lower form with less would have been missed. Zero-point motion and the entropy of vibrations are left out.", "In a compound the vacancy that binds most strongly may be a rare one, and the commonest may bind much less, or be repelled.", "The remaining notes are on the crystal's structure and ground state.", "A real form can lie above another if it is made at high pressure or temperature. DFT can also misrank two forms, as r²SCAN puts rutile above anatase, and hcp Co above bcc."], "caution": "Some of these results are doubtful; see the notes after them.", "structure": {"cell": {"a": 4.586}, "sites": [["Zr", "4a", 0, 0, 0], ["N", "4b", 0.5, 0.5, 0.5]], "relaxed_in": "r²SCAN", "starting_structure": "a measured one from the Crystallography Open Database"}, "values": {"replaces": "N", "heat_of_solution_from_its_element_eV": -1.01, "chemical_potential_of_the_replaced_atom_for_that_heat_from_its_element_eV": -3.43, "heat_of_solution_at_saturation_eV": 2.27, "change_of_volume_Å3_per_solute_atom": 11.2, "strongest_binding_with_a_neighbouring_vacancy_eV": 1.01, "that_vacancy_is_of": "Zr"}, "ground_state": {"method": "r²SCAN", "program": "dft", "energy_above_hull_meV_per_atom": 16, "magnetic_order": "none"}, "notes_on_the_results": {"notes": ["Its heat of solution on N is −1.01 eV, counted from orthorhombic S₈ (space group Fddd), so dissolving it gives off heat. That is for the growth of the host that favours the solute most, with a chemical potential, counted from the element at 0 K, of −3.43 eV for N, in equilibrium with solid Zr₈N₇ from OQMD. It would be 3.96 eV on Zr, in the growth that favours each. At saturation the heat on N is 2.27 eV, with chemical potentials, counted from the elements at 0 K, of −3.28 eV for S and −3.43 eV for N, in equilibrium with solid ZrS (structure by analogy). The higher that is, the less dissolves.", "Relaxing moves the nearest atoms: 6 Zr by 0.16 Å outwards on average. By the cell's stress and the host's bulk modulus, each atom of S would swell the crystal by 11.2 Å³, or 93% of a mean atom's volume. For the fixed cell's strain, 0.10 eV has been taken off its energy there. For so large a misfit, larger cells changed the heats by up to 0.2 eV in our tests. No moment was put on the solute.", "Its binding energy with a vacancy of Zr at 2.29 Å is 1.01 eV, so they attract. There the S moves 0.32 Å towards the empty site. With other neighbours it is 0.07 eV for N at 3.24 Å. Each is counted from the solute and the vacancy in cells of their own, with every cell corrected for its strain.", "The remaining notes are on the crystal's structure and ground state.", "The crystal lies 16 meV per atom above another structure of this formula, one from our own calculations in space group P6_3/mmc."]}, "run_times": {"this_property": ["Choice of a supercell: 4 s on 16 vCPUs (AMD EPYC).", "r²SCAN single point, 3 runs (2 atoms, 18×18×18 k-mesh): 5 s each on 4 vCPUs (AMD EPYC), summing to 15 s.", "r²SCAN single point, 12 runs: from 11 s (54 atoms, 3×3×3 k-mesh, spin-polarised) to 71 s (53 atoms, 6×6×6 k-mesh) on 16 vCPUs (AMD EPYC), summing to 5.0 min.", "r²SCAN relaxation in a fixed cell, 12 runs (3×3×3 k-mesh): from 7 s (54 atoms, 4 steps) to 34 s (53 atoms, 8 steps) on 16 vCPUs (AMD EPYC), summing to 3.4 min.", "Together these used 2.3 vCPU-hours.", "Its runs, timed or not, include those on the perfect crystal, but not any shared ones behind its elements' energies and its competing phases."]}}